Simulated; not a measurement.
{"formula": "Cs3Sb2Br9", "space_group": "P-3m1", "property": "relaxed structure and ground state", "method": {"name": "optB86b-vdW", "program": "VASP 6.6.1", "in_general": "The crystal is relaxed with density functional theory in VASP, a plane-wave PAW code, using optB86b-vdW, a nonlocal van der Waals functional, with spin. DFT starts from a learned potential's guess (PET-MAD or PET-OMat) where that lies near the starting structure, and from the starting structure too where the guess goes far. A few collinear magnetic orders are tried wherever a moment survives, and the relaxation keeps the starting symmetry unless such an order lowers it. All this is at 0 K, for perfectly ordered crystals, without zero-point energy, spin–orbit coupling or a Hubbard U. VASP gives the energies, forces and stresses, and our own optimiser moves the atoms and the cell, with the stress corrected for the finite cutoff."}, "values": {"volume_Å3_per_atom": 36.81, "density_g_per_cm3": 4.39, "formation_energy_eV_per_atom": -1.237, "band_gap_eV": 1.8, "least_direct_gap_eV": 1.8, "magnetic_order": "none"}, "structure": {"cell": {"a": 7.837, "c": 9.689}, "sites": [["Cs", "1a", 0, 0, 0], ["Cs", "2d", "1/3", "2/3", 0.3308], ["Sb", "2d", "1/3", "2/3", 0.8083], ["Br", "3e", 0.5, 0, 0], ["Br", "6i", 0.1662, 0.8338, 0.6598]], "relaxed_in": "optB86b-vdW", "starting_structure": "a measured one from the Crystallography Open Database", "before_relaxation": {"space_group": "P-3m1", "cell": {"a": 7.93, "c": 9.716}, "sites": [["Cs", "1a", 0, 0, 0], ["Cs", "2d", "1/3", "2/3", 0.315], ["Sb", "2d", "1/3", "2/3", 0.82], ["Br", "3e", 0.5, 0, 0], ["Br", "6i", 0.163, 0.837, 0.655]]}}, "measured": ["Measured at an unlisted temperature: a = 7.930 Å and c = 9.716 Å (Izvestiya Akademii Nauk SSSR, Neorganicheskie Materialy 29, 410, 1993; COD 1537138). The relaxed volume is 2.6% smaller. In the measured cell, the relaxed fractional coordinates put every atom within 0.16 Å of its measured place."], "notes_on_the_results": {"notes": ["Relaxed Cs₃Sb₂Br₉: space group P-3m1, 14 atoms in the primitive cell, 36.81 Å³ per atom, 4.39 g/cm³", "Neighbours: Cs1 has 12 Br (6 at 3.92 and 6 at 3.99 Å) [CsBr₁₂ cuboctahedron]. Cs2 has 12 Br (3 at 3.91 and 9 at 3.92 Å) [CsBr₁₂ cuboctahedron]. Sb has 6 Br (3 at 2.69 and 3 at 2.93 Å) [SbBr₆ octahedron, angles 84 to 94°]. Br1 has 2 Sb at 2.93 Å (180° apart) and 4 Cs at 3.92 Å. Br2 has 1 Sb at 2.69 Å and 4 Cs (1 at 3.91, 2 at 3.92 and 1 at 3.99 Å).", "DFT ends in this structure both from the starting structure and from a learned potential's guess.", "Formation energy: −1.237 eV per atom, from bcc Cs (space group Im-3m), rhombohedral Sb (space group R-3m) and solid Br₂ (space group Cmce).", "Magnetism: no moments survive from a start with parallel spins.", "Band gap (optB86b-vdW): 1.80 eV, direct, at Γ. The valence bands are as high at a point near k = (0.1, 0.03, 0), to within 0.01 eV. Here k is in the reciprocal axes of the conventional cell."]}, "run_times": {"this_calculation": ["VASP, optB86b-vdW single point, 2 runs (14 atoms, 18 k-points, spin-polarised, light settings): 85 s to 1.7 min each on 16 vCPUs (AMD EPYC).", "The learned potential PET-OMat, finite-difference Hessian to precondition DFT's relaxation, 3 runs (14 atoms): 11 to 13 s each on 4 vCPUs (AMD EPYC), summing to 37 s.", "VASP, optB86b-vdW relaxation, 3 runs (14 atoms): from 3.7 min (36 k-points, 3 steps) to 6.6 min (18 k-points, 5 steps) on 16 vCPUs, summing to 15 min.", "VASP, optB86b-vdW single point with band energies, 2 runs (14 atoms, 18 k-points): 2.2 min (bands at 16 k-points) and 7.2 min (bands at 114 k-points) on 16 vCPUs (AMD EPYC).", "Together these used 7.3 vCPU-hours."]}}